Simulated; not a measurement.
{"formula": "TaNbZn", "space_group": "Cmmm", "property": "optical response and colour of a metal", "method": {"name": "r²SCAN", "program": "dft", "known_error": "In our tests on 21 metals, its reflectance near 633 nm missed the measured one by 4 percentage points in the median, but by 19 to 28 in copper, TiN and AuAl₂, and in an earlier test by 38 in VN."}, "notes": ["The spectrum is that of independent particles, without local fields or spin–orbit coupling. The free electrons' damping isn't calculated, but taken as 0.1 eV. The transitions between bands are smeared by 0.1 eV, and their lifetimes, which would smooth peaks and dips, are left out.", "A reflectance is a flat surface's at normal incidence, and the colour is that of its mirror reflection in daylight. They and ε are means over polarisations. The film is free-standing and has that mean ε, and the sunlight is AM1.5G. The sphere is far smaller than the wavelength, and a value for a range is a mean over photon energy.", "The lowest plasmon is taken as the first energy at which ε₁ rises through zero with an ε₂ under 2, or under 5 if that zero is sharp. The strongest peak of energy loss can lie far higher. Over 8 eV ε₁ often grazes zero, so the plasmon can be many eV wide, and another zero could have counted. Its energy hasn't been tested against measurement."], "values": {"unscreened_plasma_energy_of_free_electrons_eV": 4.03, "least_unscreened_plasma_energy_over_polarisations_eV": 3.86, "polarisation_of_plasmon_and_onset": "none, as they are those of the mean ε", "lowest_plasmon_eV": 18.86, "interband_onset_eV": null, "reflectance_percent": {"450 nm": 57, "550 nm": 57, "633 nm": 58, "650 nm": 58}, "permittivity_at_633_nm": {"ε1": 1.7, "ε2": 28}, "interband_ε2": {"0.5 eV": 96, "0.75 eV": 57, "1 eV": 38, "1.25 eV": 31, "1.5 eV": 28, "2 eV": 27, "3 eV": 21, "5 eV": 9.0}, "colour_CIELAB": {"L*": 80, "a*": 1, "b*": 0, "C*": 1}, "sunlight_absorbed_by_an_opaque_piece_percent": 39, "daylight_through_a_10_nm_film_percent": 17, "width_of_hyperbolic_range_eV": 0.0, "absorption_of_a_small_sphere_in_water_um2_per_um3": {"400 to 700 nm": 11, "700 to 1350 nm": 4.5}, "mean_interband_ε2_from_800_to_2500_nm": 46}, "structure": {"cell": {"a": 4.295, "b": 12.831, "c": 3.621}, "sites": [["Ta", "2a", 0, 0, 0], ["Ta", "2c", 0.5, 0, 0.5], ["Nb", "4i", 0, 0.3297, 0], ["Zn", "4j", 0, 0.1616, 0.5]], "relaxed_in": "r²SCAN", "starting_structure": "a calculated one from the Alexandria database"}, "ground_state": {"method": "r²SCAN", "program": "dft", "energy_above_hull_meV_per_atom": 92, "magnetic_order": "none"}, "notes_on_the_results": {"notes": ["The free electrons' plasma energy is 4.03 eV (4.2 along a, 3.9 along b and 4.0 along c). The mean ε₁ first rises through zero at 1.33 eV, but with an ε₂ of 30 that is too damped to count as a plasmon. The lowest zero that is sharp, or has little loss, is the plasmon at 18.86 eV.", "The mean ε₂ of the transitions between bands is already over 1 at 0.3 eV, the lowest energy that is looked at, so no onset is given. A clear window, in which it stays under 1 just above the plasmon, is looked for only where the plasmon lies under 5 eV.", "At 633 nm, by axis, ε is 6.7 + 26i along a, −0.48 + 32i along b and −1.1 + 25i along c. Depending on the polarisation, it reflects 54% along a, 61% along b and 58% along c, a contrast of 7 points.", "The absorption of a small sphere of it in water has no strong, clear peak between 0.5 and 5 eV, but rises to 59 μm² per μm³ by 5 eV. The sphere's plasmon needs ε₁ near −3.5 and a small ε₂.", "From 1.80 eV to 2.69 eV, ε₁ is negative for one polarisation and positive for another, and that is the widest of several such stretches. But to count as hyperbolic it has to be larger in size than ε₂ in both, and no such range is 0.05 eV wide. Within that stretch it comes nearest at 2.12 eV, where ε is 6.4 + 26i along a, −3.5 + 27i along b and 0.83 + 24i along c."]}, "run_times": {"this_property": ["r²SCAN single point with independent-particle optics (6 atoms, 600 k-points, 300-point k-mesh for the optics, 91 bands, k·p interpolation between the k-points): 95 s on 4 vCPUs (Intel Xeon)."]}}